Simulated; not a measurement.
{"formula": "Fe2PtI8", "space_group": "C2/m", "property": "relaxed structure and formation energy", "method": {"name": "r²SCAN+U+rVV10 (U = 2.5 eV on Fe)", "program": "our DFT code", "known_error": "On oxides and halides with a U in our tests, it missed measured formation enthalpies by 0.03 eV per atom and volumes by 2% on average. Its competing phases and elements may have used any of our builds. Put on one zero, their energies agreed within 0.13 meV per atom in nine of ten, but about one magnetic run in fifty ended in another state."}, "notes": ["A learned potential took the relaxation's first steps, and DFT finished it. No distortion of lower symmetry was looked for, except any that an order of spins or orbitals brings, so the crystal may be unstable against one.", "The values with spin–orbit coupling rest on a further run, with no atom moved and the spins started along c. All the others leave it out. In our tests on six compounds, our DFT code and VASP differed by 0.01 eV per atom on average in the coupling's effect on the formation energy.", "The hull is built from a list of measured and predicted phases of these elements, in the same method. Most of those were relaxed by a learned potential and then loosely by DFT, which in a few left the potential's cell as it was.", "The energies of the metals with a U, and of O₂, F₂ and Cl₂, each have a shift that is fitted to measured formation enthalpies.", "A label such as I1 counts that element's sites, in the structure's order.", "The formation energy is relative to Fe's fitted energy, fcc Pt and solid I₂.", "Our list of phases has no other structure of this formula, so none was compared.", "Its gap is called direct or indirect in the zone of the magnetic cell, which is twice as large as the crystal's primitive cell and folds its bands.", "In our tests on five chlorides and bromides, the gap in r²SCAN with a U was up to 1.5 eV too narrow.", "With spin–orbit coupling a gap in r²SCAN+U+rVV10 is usually too narrow, so it needn't be nearer the real one than the gap without.", "r²SCAN+U+rVV10 can choose the wrong magnetic order, or give one to a crystal that really has none."], "caution": "Some of these results are doubtful; see the notes after them.", "values": {"formation_energy_eV_per_atom": -0.18, "energy_above_hull_meV_per_atom": 131, "band_gap_eV": 1.15, "gap_is_direct": false, "least_direct_gap_eV": 1.17, "density_g_per_cm3": 5.16, "volume_Å3_per_atom": 38.66, "magnetic_order": "antiferromagnetic", "kind_of_order_is_decided_in_this_method": true, "net_moment_μB_per_formula_unit": 0.0, "formation_energy_with_spin_orbit_eV_per_atom": -0.16, "band_gap_with_spin_orbit_eV": 1.05, "dimensions_of_bonding": 0, "is_polar": false, "nearest_neighbours_Å": {"Fe–I": 2.49, "Pt–I": 2.63}, "neighbours": {"Fe": "4 I (1 at 2.49, 1 at 2.51 and 2 at 2.63 Å) [FeI₄ tetrahedron, angles 92 to 114°]", "Pt": "6 I (4 at 2.63 and 2 at 3.55 Å) [PtI₄ square]", "I1": "1 Fe at 2.51 Å and 1 Pt at 3.55 Å (Fe–I–Pt 158°)", "I2": "1 Fe at 2.49 Å", "I3": "1 Fe at 2.63 Å and 1 Pt at 2.63 Å (Fe–I–Pt 87°)"}, "shortest_distances_of_other_pairs_Å": {"Fe–Pt": 3.63}, "lowest_mixture_of_other_formulas": [{"formula": "FeI2", "space_group": "C2/m", "share_of_atoms": 0.545, "formation_energy_eV_per_atom": -0.431, "structure_is_from": "the Materials Project"}, {"formula": "PtI4", "space_group": "Pbca", "share_of_atoms": 0.455, "formation_energy_eV_per_atom": -0.167, "structure_is_from": "the Materials Project"}], "energy_above_that_mixture_meV_per_atom": 131}, "structure": {"cell": {"a": 13.611, "b": 8.29, "c": 7.567, "beta": 95}, "sites": [["Fe", "4i", 0.2062, 0, 0.3376], ["Pt", "2a", 0, 0, 0], ["I", "4i", 0.1575, 0, 0.6503], ["I", "4i", 0.3879, 0, 0.3175], ["I", "8j", 0.1163, 0.2274, 0.1431]], "relaxed_in": "r²SCAN+U+rVV10 (U = 2.5 eV on Fe)", "before_relaxation": {"source": "a calculated one, made by putting other elements into a structure from the Materials Project or the Crystallography Open Database and relaxing it with the learned potential PET-OMat", "space_group": "C2/m", "cell": {"a": 14.544, "b": 9.178, "c": 8.178, "beta": 101.22}, "sites": [["Fe", "4i", 0.2106, 0, 0.3344], ["Pt", "2a", 0, 0, 0], ["I", "4i", 0.183, 0, 0.6274], ["I", "4i", 0.3783, 0, 0.3096], ["I", "8j", 0.1145, 0.204, 0.1468]]}}, "notes_on_the_results": {"notes": ["The crystal's relaxation moved far from the starting structure.", "Through its 4 I, Fe shares an edge with 1 Pt, and a corner with 1 Pt. Through its 6 I, Pt shares edges with 2 Fe, and corners with 2 Fe.", "The strongest bonds, judged by their lengths, form separate Fe₂PtI₈ groups, and the shortest contact between those is Pt–I at 3.55 Å.", "Occupations of the d shells' natural orbitals, out of 1 for each spin, with U = 2.5 eV on Fe: Fe, majority 1.00 × 5 and minority 0.37, 0.31, 0.29, 0.14, 0.07.", "Its band edges weren't searched for again with spin–orbit coupling, so its gap with that may be too wide."]}, "run_times": {"relaxation_and_ground_state": ["Our DFT code, r²SCAN+U+rVV10 single point, 9 runs (11 atoms): from 16 s (18 k-points, light settings) to 66 s (24 k-points, spin-polarised) on 4 vCPUs (Intel Xeon), summing to 4.4 min.", "Our DFT code, r²SCAN+U+rVV10 single point, 16 runs (spin-polarised, light settings): from 7 s (11 atoms, 48 k-points) to 33 s (22 atoms, 24 k-points) on 16 vCPUs, summing to 3.9 min.", "Our DFT code, r²SCAN+U+rVV10 relaxation, 4 runs (spin-polarised): from 11 s (11 atoms, 24 k-points, 2 steps) to 1.7 min (22 atoms, 48 k-points, 5 steps) on 16 vCPUs (Intel Xeon), summing to 2.9 min.", "Our DFT code, r²SCAN+U+rVV10 single point with band energies, 3 runs (22 atoms, spin-polarised): from 38 s (12 k-points, bands at 13 k-points) to 82 s (48 k-points, bands at 46 k-points) on 16 vCPUs, summing to 3.0 min.", "Our DFT code, r²SCAN+U+rVV10+SOC single point with band energies (22 atoms, 12 k-points, bands at 13 k-points): 43 s on 16 vCPUs (AMD EPYC).", "Together these used 3.1 vCPU-hours."]}}